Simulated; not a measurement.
{"formula": "Y2Sc3Ga4", "space_group": "P2_1/c", "property": "Bader charges", "method": {"name": "r²SCAN, with Bader's analysis of the density", "program": "our DFT code", "known_error": "In our tests on over 100 crystals, our DFT code's and VASP's mean charges of an element differed by 0.01 e in the median, and by about 0.3 e at most, in perchlorates, where our DFT code's match a calculation with all the electrons."}, "notes": ["A Bader charge is not an oxidation state: in a salt it's usually smaller, and in an alloy it also counts how the atoms share the space.", "Our own script averages the atoms' charges, and gives any maximum of the density on a bond between two like atoms of a non-metal or metalloid to those atoms.", "Electrons between the atoms, as in an electride, count as an atom's unless the density has a maximum there."], "values": {"mean_charges_e": {"Y": 1.59, "Sc": 1.46, "Ga": -1.89}, "mean_basin_volumes_Å3": {"Y": 17.6, "Sc": 12.8, "Ga": 30.9}}, "structure": {"cell": {"a": 7.565, "b": 7.545, "c": 7.257, "beta": 107.8}, "sites": [["Y", "4e", 0.3047, 0.1773, 0.4263], ["Sc", "2a", 0, 0, 0], ["Sc", "4e", 0.2531, 0.6768, 0.252], ["Ga", "4e", 0.0038, 0.1212, 0.6259], ["Ga", "4e", 0.4211, 0.5331, 0.6346]], "relaxed_in": "r²SCAN", "starting_structure": "a calculated one from the Alexandria database"}, "ground_state": {"method": "r²SCAN", "program": "our DFT code", "energy_above_hull_meV_per_atom": 0, "magnetic_order": "none"}, "run_times": {"this_property": ["Our DFT code, r²SCAN single point with Bader charges (18 atoms, 240 k-points): 32 s on 16 vCPUs (AMD EPYC)."]}}